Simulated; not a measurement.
{"formula": "Mn5Sn7", "space_group": "I4mm", "property": "relaxed structure and formation energy", "method": {"name": "r²SCAN", "program": "dft", "known_error": "On magnetic metals in our tests, it missed measured formation enthalpies by 0.08 eV per atom and volumes by 2% on average. Its competing phases and elements may have used one too. Put on one zero, their energies agreed within 0.13 meV per atom in nine of ten, but about one magnetic run in fifty ended in another state."}, "notes": ["A learned potential took the relaxation's first steps, and DFT finished it. No distortion of lower symmetry was looked for, except any that an order of spins or orbitals brings, so the crystal may be unstable against one.", "The values with spin–orbit coupling rest on a further run, with no atom moved and the spins started along c. All the others leave it out.", "The hull is built from a list of measured and predicted phases of these elements, in the same method. Most of those were relaxed by a learned potential and then loosely by DFT, which in a few left the potential's cell as it was.", "In our tests the cohesive energies of 22 transition metals missed by 0.4 eV per atom on average, and a compound carries its elements' errors in proportion.", "The states at the Fermi level are averaged over about 0.1 eV.", "A label such as Mn1 counts that element's sites, in the structure's order.", "Our list of phases has no other structure of this formula, so none was compared.", "r²SCAN puts grey tin, the reference for Sn, about 0.1 eV per atom too far below white tin, the metal (against the real difference in Mehl et al., arXiv:2010.07168). So a metal's formation energy can be about 0.1 eV too high for each Sn atom, as our fit to measured intermetallics also finds, with a wide scatter. That changes its energy above the hull only where elemental Sn is a competing phase.", "A non-collinear magnetic order, of which none was calculated, may be lower.", "r²SCAN can give a metal moments that are too large, or that the real one lacks, and can choose the wrong order.", "r²SCAN's large moments on Mn made several metals' volumes over 5% too large in our tests."], "caution": "Some of these results are doubtful; see the notes after them.", "structure": {"cell": {"a": 8.767, "c": 6.633}, "sites": [["Mn", "2a", 0, 0, 0], ["Mn", "8d", 0.2267, 0, 0.2991], ["Sn", "2a", 0, 0, 0.5994], ["Sn", "4b", 0, 0.5, 0.043], ["Sn", "8c", 0.2157, 0.2157, 0.9664]], "relaxed_in": "r²SCAN", "before_relaxation": {"source": "a calculated one from the Alexandria database", "space_group": "I4mm", "cell": {"a": 8.612, "c": 6.477}, "sites": [["Mn", "2a", 0, 0, 0], ["Mn", "8d", 0.2204, 0, 0.2879], ["Sn", "2a", 0, 0, 0.5959], ["Sn", "4b", 0, 0.5, 0.0508], ["Sn", "8c", 0.2129, 0.2129, 0.9452]]}}, "values": {"formation_energy_eV_per_atom": 0.036, "energy_above_hull_meV_per_atom": 79, "cohesive_energy_eV_per_atom": 3.21, "band_gap_eV": 0.0, "states_at_fermi_level_per_eV_per_atom": 0.5, "unenhanced_sommerfeld_coefficient_mJ_per_K2_per_mol_of_atoms": 1.17, "density_g_per_cm3": 7.2, "volume_Å3_per_atom": 21.24, "magnetic_order": "ferrimagnetic", "kind_of_order_is_decided_in_this_method": false, "net_moment_μB_per_formula_unit": 10.94, "formation_energy_with_spin_orbit_eV_per_atom": 0.038, "band_gap_with_spin_orbit_eV": 0.0, "states_at_fermi_level_with_spin_orbit_per_eV_per_atom": 0.5, "dimensions_of_bonding": 3, "is_polar": true, "nearest_neighbours_Å": {"Mn–Sn": 2.66}, "neighbours": {"Mn1": "5 Sn (1 at 2.66 and 4 at 2.68 Å) and 4 Mn at 2.81 Å", "Mn2": "7 Sn at 2.77 to 2.94 Å and 3 Mn at 2.81 Å", "Sn1": "5 Mn (1 at 2.66 and 4 at 2.81 Å)", "Sn2": "4 Mn (2 at 2.89 and 2 at 2.94 Å) and 6 Sn (4 at 3.17 and 2 at 3.32 Å)", "Sn3": "5 Mn (1 at 2.68, 2 at 2.77 and 2 at 2.91 Å) and 4 Sn (2 at 3.17 and 2 at 3.42 Å)"}, "lowest_mixture_of_other_formulas": [{"formula": "Mn3Sn2", "space_group": "Pnma", "share_of_atoms": 0.694, "formation_energy_eV_per_atom": -0.062, "structure_is_from": "the Materials Project"}, {"formula": "Sn", "share_of_atoms": 0.306}], "energy_above_that_mixture_meV_per_atom": 79}, "notes_on_the_results": {"notes": ["The formation energy is relative to antiferromagnetic δ-Mn (lower in r²SCAN than its usual form) and grey Sn.", "The magnetic order is undecided, since the lowest states are too close to rank with confidence."]}, "run_times": {"relaxation_and_ground_state": ["The learned potential PET-OMat, first guess at the structure, which DFT may not use (12 atoms): 11 s on 4 vCPUs (AMD EPYC).", "r²SCAN single point, 12 runs (spin-polarised): from 19 s (12 atoms, 45 k-points) to 2.3 min (24 atoms, 96 k-points, light settings) on 4 vCPUs, summing to 13 min.", "r²SCAN single point, 4 runs (spin-polarised): from 10 s (12 atoms, 192 k-points, light settings) to 28 s (12 atoms, 320 k-points) on 16 vCPUs, summing to 73 s.", "r²SCAN relaxation, 4 runs (12 atoms, spin-polarised): from 71 s (192 k-points, 6 steps) to 7.8 min (192 k-points, 9 steps) on 4 vCPUs (Intel Xeon), summing to 17 min.", "r²SCAN single point with band energies (12 atoms, 320 k-points, bands at 94 k-points, spin-polarised): 1.7 min on 4 vCPUs (AMD EPYC 9R45).", "r²SCAN single point with density of states (12 atoms, 5×5×5 k-mesh, 10×10×10 k-mesh for the density of states, spin-polarised): 86 s on 4 vCPUs (Intel Xeon 6975P-C).", "r²SCAN+SOC single point with density of states (12 atoms, 5×5×5 k-mesh, 10×10×10 k-mesh for the density of states): 7.6 min on 16 vCPUs (Intel Xeon).", "Together these used 4.6 vCPU-hours."]}}